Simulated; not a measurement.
{"formula": "SrF3", "space_group": "P2_1/m", "property": "electric field gradients and quadrupole couplings", "method": {"name": "r²SCAN", "program": "dft", "known_error": "In our tests on 74 crystals, none a known magnet or with a U, 83 quadrupole couplings lay typically 10% from the measured ones, but small ones can be far off, and in four salts with nearly degenerate d orbitals Fe's Mössbauer splittings were mostly 1.6 to 3 times too large."}, "notes": ["The gradients are for atoms at rest. Vzz is the tensor's principal value of largest size. A coupling is the size of eQVzz/h, for the isotope's tabulated quadrupole moment Q (Stone, IAEA, INDC(NDS)-0833, 2021). A site's number counts its element's sites in the structure's order.", "The gradients are those of the magnetic state, whose order, uneven filling of the orbitals or slight distortion can give a site a gradient or an asymmetry that the structure's symmetry forbids. Where it makes a site's atoms differ, the largest is given. An NQR line leaves out the hyperfine field of that order, which would split it.", "The remaining notes are on the crystal's structure and ground state.", "Where the moments lie on non-metals, the gap in r²SCAN can be far narrower than a hybrid functional's.", "r²SCAN can choose the wrong magnetic order, or give one to a crystal that really has none."], "caution": "The crystal's structure or ground state is in some doubt; see the notes after the results.", "values": {"sites": {"Sr": {"Vzz_1e21_V_per_m2": 2.5, "asymmetry": 0.01, "Vzz_axis": "towards a neighbouring F", "isotope": "87Sr", "quadrupole_coupling_size_MHz": 18.4, "highest_NQR_line_MHz": 3.07}, "F1": {"Vzz_1e21_V_per_m2": 23.9, "asymmetry": 0.01}, "F2": {"Vzz_1e21_V_per_m2": 27.5, "asymmetry": 0.03}, "F3": {"Vzz_1e21_V_per_m2": -0.47, "asymmetry": 0.44}}}, "structure": {"cell": {"a": 4.307, "b": 4.158, "c": 6.255, "beta": 94.63}, "sites": [["Sr", "2e", 0.2259, 0.25, 0.2834], ["F", "2e", 0.0874, 0.25, 0.8717], ["F", "2e", 0.5362, 0.25, 0.8744], ["F", "2e", 0.747, 0.25, 0.4673]], "relaxed_in": "r²SCAN", "starting_structure": "a calculated one from the Materials Project"}, "ground_state": {"method": "r²SCAN", "program": "dft", "energy_above_hull_meV_per_atom": 48, "magnetic_order": "antiferromagnetic"}, "notes_on_the_results": {"notes": ["The remaining notes are on the crystal's structure and ground state.", "Learned potentials relaxed some other structures of this formula and put them higher, and DFT didn't calculate them, so one may still be lower."]}, "run_times": {"this_property": ["r²SCAN single point with electric field gradients (16 atoms, 180 k-points, spin-polarised): 13 s on 16 vCPUs (AMD EPYC)."]}}